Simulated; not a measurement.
{"formula": "Sb4SiTe7", "space_group": "P-3m1", "property": "relaxed structure and formation energy", "method": {"name": "r²SCAN+rVV10", "program": "dft", "known_error": "On layered crystals in our tests, it missed measured formation enthalpies by 0.08 eV per atom and volumes by 1.9% on average. Its competing phases and elements may have used one too. Put on one zero, their energies agreed within 0.13 meV per atom in nine of ten, but about one magnetic run in fifty ended in another state."}, "notes": ["The hull is built from a list of measured and predicted phases of these elements, in the same method. Most of those were relaxed by a learned potential and then loosely by DFT, which in a few left the potential's cell as it was.", "A label such as Sb1 counts that element's sites, in the structure's order.", "The formation energy is relative to rhombohedral Sb, diamond Si and trigonal Te.", "Our list of phases has no other structure of this formula, so none was compared.", "Without spin–orbit coupling, a narrow gap in r²SCAN+rVV10 of a compound of Sb, Te, Hg or Tl can be too wide as well as too narrow.", "With spin–orbit coupling a gap in r²SCAN+rVV10 is usually too narrow, so it needn't be nearer the real one than the gap without."], "caution": "Some of these results are doubtful; see the notes after them.", "values": {"formation_energy_eV_per_atom": -0.067, "energy_above_hull_meV_per_atom": 62, "cohesive_energy_eV_per_atom": 2.86, "band_gap_eV": 0.24, "gap_is_direct": true, "least_direct_gap_eV": 0.24, "density_g_per_cm3": 6.23, "volume_Å3_per_atom": 31.26, "magnetic_order": "none", "formation_energy_with_spin_orbit_eV_per_atom": -0.058, "band_gap_with_spin_orbit_eV": 0.0, "states_at_fermi_level_with_spin_orbit_per_eV_per_atom": 0.006, "dimensions_of_bonding": 2, "is_polar": false, "nearest_neighbours_Å": {"Si–Te": 2.92, "Sb–Te": 2.99}, "neighbours": {"Sb1 and Sb2": "6 Te at 2.99 to 3.18 Å [SbTe₆ octahedron, angles 84 to 93°]", "Si": "6 Te at 2.92 Å [SiTe₆ octahedron, angles 87 to 93°]", "Te1": "6 Sb at 3.16 Å", "Te2 and Te3": "3 Sb at 2.99 Å", "Te4": "3 Si at 2.92 Å and 3 Sb at 3.18 Å"}, "lowest_mixture_of_other_formulas": [{"formula": "SbSiTe3", "space_group": "R-3", "share_of_atoms": 0.417, "formation_energy_eV_per_atom": -0.138, "structure_is_from": "OQMD"}, {"formula": "Sb2Te3", "space_group": "R-3m", "share_of_atoms": 0.347, "formation_energy_eV_per_atom": -0.128, "structure_is_from": "the Materials Project"}, {"formula": "Sb8Te9", "space_group": "R-3m", "share_of_atoms": 0.236, "formation_energy_eV_per_atom": -0.115}], "energy_above_that_mixture_meV_per_atom": 62}, "structure": {"cell": {"a": 4.247, "c": 24.018}, "sites": [["Sb", "2d", "1/3", "2/3", 0.1505], ["Sb", "2d", "1/3", "2/3", 0.417], ["Si", "1a", 0, 0, 0], ["Te", "1b", 0, 0, 0.5], ["Te", "2c", 0, 0, 0.222], ["Te", "2d", "1/3", "2/3", 0.6544], ["Te", "2d", "1/3", "2/3", 0.9339]], "relaxed_in": "r²SCAN+rVV10", "before_relaxation": {"source": "a calculated one from the Alexandria database", "space_group": "P-3m1", "cell": {"a": 4.294, "c": 24.253}, "sites": [["Sb", "2d", "1/3", "2/3", 0.15], ["Sb", "2d", "1/3", "2/3", 0.4174], ["Si", "1a", 0, 0, 0], ["Te", "1b", 0, 0, 0.5], ["Te", "2c", 0, 0, 0.2212], ["Te", "2d", "1/3", "2/3", 0.6539], ["Te", "2d", "1/3", "2/3", 0.9342]]}}, "notes_on_the_results": {"notes": ["A learned potential took the relaxation's first steps, and DFT finished it. Its relaxation looked for no distortion of lower symmetry, except any that an order of spins or orbitals brings. A separate calculation of its harmonic phonons, in the same method, gave an imaginary mode. That may mean that the crystal would distort at 0 K. These values are for the structure as given.", "The values with spin–orbit coupling rest on a further run, with no atom moved. All the others leave it out. The states at the Fermi level that it has with the coupling are averaged over about 0.1 eV, and the mesh of k-points doesn't resolve so few.", "With a gap as narrow as this crystal's, r²SCAN+rVV10 can put the wrong valley lowest, as it does in Ge.", "Through its 6 Te, Sb1 shares edges with 6 Sb and 3 Si, and corners with 3 Si. Through its 6 Te, Sb2 shares edges with 9 Sb, and corners with 3 Sb (Sb–Te–Sb 180°). Through its 6 Te, Si shares edges with 6 Sb and 6 Si, and corners with 6 Sb.", "The strongest bonds, judged by their lengths, form layers, and the shortest contact between those is Te–Te at 3.85 Å.", "No moments survive from a start with parallel spins.", "The band gap is direct, at A.", "With spin–orbit coupling it has no gap, as the valence and conduction bands touch."]}, "run_times": {"relaxation_and_ground_state": ["The learned potential PET-MAD, first guess at the structure, which DFT may not use (12 atoms): 11 s on 4 vCPUs (Intel Xeon).", "r²SCAN+rVV10 single point, 4 runs (12 atoms): from 6 s (36 k-points) to 21 s (27 k-points, spin-polarised) on 4 vCPUs, summing to 55 s.", "r²SCAN+rVV10 relaxation, 2 runs (12 atoms): 32 s (144 k-points, 5 steps) and 49 s (98 k-points, 7 steps) on 4 vCPUs (Intel Xeon Platinum 8488C).", "r²SCAN+rVV10 single point with band energies, 5 runs (12 atoms, 144 k-points): from 16 s (bands at 22 k-points) to 31 s (bands at 72 k-points) on 4 vCPUs (Intel Xeon), summing to 1.9 min.", "r²SCAN+rVV10+SOC single point with band energies (12 atoms, 36 k-points, bands at 9 k-points): 22 s on 4 vCPUs (AMD EPYC 9R45).", "r²SCAN+rVV10+SOC single point with band energies (12 atoms, 36 k-points, with a search for the band edges over many further k-points): 3 s on one H100 GPU.", "r²SCAN+rVV10+SOC single point with density of states (12 atoms, 98 k-points, 784-point k-mesh for the density of states): 3.8 min on 16 vCPUs (AMD EPYC).", "Together these used 80 vCPU-minutes and 3 s of an H100."]}}